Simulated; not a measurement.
{"formula": "In3AlN4", "space_group": "Cm", "property": "second-order optical susceptibility", "method": {"name": "r²SCAN perturbation theory to third order, for the electrons at low frequency with the ions held", "program": "The DFT code, with our own scripts for the figures over directions", "known_error": "In our tests on CdTe, ZnGeP₂, GaAs and ZnO, whose gaps in r²SCAN are under 1.5 eV, the largest entries were 1.2, 1.2, 1.35 and 3.2 times those measured with infrared light (ZnO's by Zu et al., arXiv:2304.14532), and a smaller entry was far rougher."}, "notes": ["The response has local fields but no excitons, and keeps r²SCAN's own gap, which is about 0.7 eV on its k-mesh, though a mesh can miss the band edges.", "d is half of χ⁽²⁾, in Voigt's notation with x along a, y along b and z normal to both. Symmetry, and Kleinman's at low frequency, gives the entries that aren't listed, and all change sign in the inverted crystal.", "A powder's d is Kurtz and Perry's root mean square over orientations, which ignores phase matching. The largest d is a size, without its sign."], "structure": {"cell": {"a": 12.596, "b": 3.421, "c": 5.952, "beta": 117.86}, "sites": [["In", "2a", 0, 0, 0], ["In", "2a", 0.2424, 0, 0.9055], ["In", "2a", 0.4867, 0, 0.4897], ["Al", "2a", 0.7442, 0, 0.4169], ["N", "2a", 0.1964, 0, 0.2227], ["N", "2a", 0.4326, 0, 0.0973], ["N", "2a", 0.6818, 0, 0.6555], ["N", "2a", 0.9157, 0, 0.5901]], "relaxed_in": "r²SCAN", "starting_structure": "an ordered model of a disordered alloy, made by putting other elements into a structure from the Materials Project or the Crystallography Open Database and relaxing it with the learned potential PET-OMat"}, "values": {"powder_d_pm_per_V": 22.6, "largest_d_with_pump_and_harmonic_polarised_alike_pm_per_V": 34.1, "light_polarised_for_that_d": "at θ = 54° from z and φ = 72° from x", "d_pm_per_V": {"d33": 23.5, "d32": 20.9, "d12": 19.8, "d31": -13.0, "d11": 1.26, "d13": 0.43}, "refractive_indices_for_light_polarised": {"at θ = 35° from z and φ = 180° from x": 2.573, "along b": 2.595, "at θ = 55° from z and φ = 0° from x": 2.629}, "miller_ratio_pm_per_V": 0.119}, "ground_state": {"method": "r²SCAN", "program": "dft", "energy_above_hull_meV_per_atom": 69, "magnetic_order": "none"}, "notes_on_the_results": {"notes": ["Miller's ratio is the powder's d over the cube of the mean linear susceptibility. The run bounds its own numerical error at 0.06 pm/V in an entry of d.", "The remaining notes are on the crystal's structure and ground state.", "At its size, the gap in r²SCAN is typically 20 to 40% too narrow, by our tests, and can be under half the real one."]}, "run_times": {"this_property": ["r²SCAN DFPT Raman tensors and χ⁽²⁾ with their ground state (8 atoms, 196 k-points, 1,008-point k-mesh for the density and further k-points of its own for the field's response): 2.1 min on 16 vCPUs (AMD EPYC)."]}}